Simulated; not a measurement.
{"formula": "Ba3Te2Se", "space_group": "P-3m1", "property": "orbital make-up of the electronic states", "method": {"name": "r²SCAN+rVV10, with Löwdin's projections of the states", "program": "our DFT code", "known_error": "In our tests on 61 crystals, our DFT code and VASP agreed within 0.05 eV on a centre and 1 point on a share nine times in ten, but another choice of orbitals often changes a share by 10 to 60% of itself, and typically moves a centre by 0.1 eV, or by 0.3 for an early metal's d and 0.7 for a metal's p."}, "notes": ["Our DFT code projects the states on free atoms' orbitals, made orthogonal by Löwdin's method, and our own script averages over energy, so counts and shares are approximate.", "A shell's centre is the mean energy of the middle 80% of its filled states, over all its element's atoms, and its marks are the means around their 10% and 90% points. Its count includes its share of the bonds, so a formally empty shell has one too.", "Energies are from the valence-band top, and states are counted down to −17 eV. A shell may have gaps between its marks, so its centre is a mean and needn't be a level. Weight in a distant band can pull a mark far out, and the centre too.", "The shares of the highest filled and the lowest empty state are means over any states that are degenerate with them. Those within 0.3 eV can differ, since a flatter band nearby can outweigh that state.", "The rest of the states lies in shells that aren't named, such as most elements' outer s, or in no orbital, as between the atoms. Most metals' empty p shells aren't projected on, so their neighbours' counts and shares take in part of that weight.", "The empty d shell of Ba is projected on for the shares, and not for the counts.", "The d shell of Ba is wide enough to take in part of the neighbours' states, so its weight in the filled states can be too high.", "These states are calculated without spin–orbit coupling, which would split Ba 5p, Se 4p and Te 5p.", "The remaining notes are on the crystal's structure and ground state.", "The gap in r²SCAN+rVV10 is typically 20 to 30% too narrow, by our tests.", "With spin–orbit coupling a gap in r²SCAN+rVV10 is usually too narrow, so it needn't be nearer the real one than the gap without."], "structure": {"cell": {"a": 4.859, "c": 11.935}, "sites": [["Ba", "1a", 0, 0, 0], ["Ba", "2d", "1/3", "2/3", 0.3464], ["Te", "2d", "1/3", "2/3", 0.8269], ["Se", "1b", 0, 0, 0.5]], "relaxed_in": "r²SCAN+rVV10", "starting_structure": "a calculated one from the Open Quantum Materials Database"}, "values": {"filled_shells": {"Ba 5p": {"electrons_per_atom": 6.0, "centre_eV": -12.45, "lower_mark_eV": -12.8, "upper_mark_eV": -11.9}, "Te 5s": {"electrons_per_atom": 1.9, "centre_eV": -9.22, "lower_mark_eV": -10.3, "upper_mark_eV": -9.1}, "Te 5p": {"electrons_per_atom": 5.4, "centre_eV": -0.9, "lower_mark_eV": -1.7, "upper_mark_eV": -0.4}, "Se 4p": {"electrons_per_atom": 5.5, "centre_eV": -1.28, "lower_mark_eV": -1.9, "upper_mark_eV": -0.7}}, "shares_within_0.3_eV_of_the_valence_band_top_percent": {"Te 5p": 78, "Se 4p": 11, "Ba 5d": 8, "the rest": 2}, "shares_within_0.3_eV_of_the_conduction_band_bottom_percent": {"Ba 5d": 95, "Te 5p": 2, "Se 4p": 1, "the rest": 3}, "shares_of_the_highest_filled_state_percent": {"Te 5p": 83, "Se 4p": 13, "Ba 5d": 2, "the rest": 2}, "shares_of_the_lowest_empty_state_percent": {"Ba 5d": 98, "the rest": 2}}, "ground_state": {"method": "r²SCAN+rVV10", "program": "our DFT code", "energy_above_hull_meV_per_atom": 11, "magnetic_order": "none"}, "notes_on_the_results": {"notes": ["The highest energy at which Ba 5p holds most of the states is −12.31 eV, and the next band begins 1.25 eV above that."]}, "run_times": {"this_property": ["Our DFT code, r²SCAN+rVV10 single point with density of states, 2 runs (6 atoms, 108 k-points, 845-point k-mesh for the density of states): 12 to 15 s each on 16 vCPUs (AMD EPYC).", "Of these, the runs added for the analysis of the shells (methods run: r²SCAN+rVV10) used 4.0 vCPU-minutes.", "Of these, the runs added for the analysis of the band edges (methods run: r²SCAN+rVV10) used 3.2 vCPU-minutes.", "A calculation may also rest on runs that weren't added for it."]}}